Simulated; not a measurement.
{"formula": "BaBr2·2H2O", "space_group": "C2/c", "property": "phonon spectrum", "method": {"name": "harmonic phonons by finite displacements in r²SCAN", "program": "The DFT code for the forces and phonopy 4.13 for the interpolation, with our own scripts for the force constants and sums", "known_error": "In our tests of r²SCAN on insulators without moments, the highest optical frequency at Γ, without any longitudinal shift, was typically 1.3% from the measured one (91 crystals) and the entropy at 298 K 1.2% (62), with nine in ten within about 6 and 4%, but one soft polar mode was 30% too low."}, "notes": ["The force constants are from frozen waves at 6 distinct wavevectors, on a superlattice that is at least 12 Å across.", "The LO–TO splitting is from Born charges and ε∞ found by perturbation theory with r²SCAN.", "The optical frequencies at Γ are without the shift of the longitudinal modes.", "The sums over the modes are given whether or not the crystal survives to each temperature, and leave out anharmonicity and thermal expansion.", "An instability between the calculated wavevectors could be missed, as could a weak one to a uniform strain.", "The Debye temperature is that of a Debye spectrum with the same mean frequency, and can lie far from the usual one, which rests on the sound waves.", "The dispersion's lines are in the reciprocal axes of the conventional cell, and run from Γ up to the wave that doubles the primitive cell. A point with * is interpolated, which is least sure for the lowest branches, and can make a real mode imaginary. At ζ = 0 the longitudinal modes have their shift for that direction.", "Wavevectors q are in the reciprocal axes of the conventional cell.", "The remaining notes are on the crystal's structure and ground state.", "The gap in r²SCAN is typically 20 to 30% too narrow, by our tests."], "values": {"has_imaginary_modes": false, "highest_frequency_cm-1": 3591, "optical_frequencies_at_gamma_cm-1": [48, 52, 62, 64, 65, 72, 72, 84, 84, 86, 87, 87, 89, 92, 98, 155, 157, 178, 185, 189, 200, 201, 202, 238, 241, 266, 270, 439, 449, 472, 476, 571, 580, 593, 637, 656, 670, 718, 736, 1601, 1612, 1615, 1622, 3501, 3504, 3520, 3520, 3539, 3539, 3558, 3560], "highest_longitudinal_frequency_at_gamma_cm-1": 3591, "frequencies_at_zone_boundary_cm-1": {"q = (0, 0, 1/2)": [37, 37, 41, 41, 61, 61, 62, 62, 72, 72, 78, 78, 87, 87, 93, 93, 106, 106, 160, 160, 182, 182, 196, 196, 201, 201, 239, 239, 267, 267, 442, 442, 478, 478, 589, 589, 633, 633, 659, 659, 729, 729, 1608, 1608, 1619, 1619, 3507, 3507, 3519, 3519, 3539, 3539, 3562, 3562], "q = (1/2, 1/2, 0)": [37, 41, 49, 51, 54, 61, 63, 70, 70, 72, 82, 85, 90, 92, 93, 101, 101, 110, 156, 157, 176, 187, 188, 194, 198, 202, 237, 242, 267, 269, 428, 443, 454, 491, 571, 580, 596, 640, 658, 664, 715, 739, 1607, 1607, 1627, 1629, 3502, 3503, 3520, 3530, 3539, 3539, 3558, 3575], "q = (1, 0, 0)": [38, 46, 48, 58, 62, 64, 68, 73, 75, 77, 86, 88, 89, 90, 97, 98, 104, 119, 156, 158, 174, 187, 188, 191, 193, 200, 237, 242, 263, 270, 431, 442, 445, 457, 573, 580, 599, 642, 656, 662, 715, 743, 1606, 1613, 1628, 1636, 3501, 3504, 3521, 3531, 3539, 3540, 3558, 3578], "q = (1/2, 1/2, 1/2)": [39, 49, 51, 58, 61, 63, 69, 69, 70, 72, 83, 83, 86, 87, 94, 95, 104, 106, 158, 158, 179, 185, 191, 192, 197, 198, 240, 240, 267, 269, 430, 439, 462, 481, 586, 590, 616, 623, 657, 658, 724, 726, 1606, 1608, 1626, 1632, 3504, 3504, 3519, 3531, 3539, 3540, 3562, 3564], "q = (1, 0, 1/2)": [53, 53, 61, 61, 64, 64, 68, 68, 75, 75, 82, 82, 91, 91, 99, 99, 105, 105, 156, 156, 183, 183, 190, 190, 194, 194, 238, 238, 268, 268, 438, 438, 450, 450, 586, 586, 617, 617, 662, 662, 724, 724, 1608, 1608, 1633, 1633, 3504, 3504, 3524, 3524, 3539, 3539, 3567, 3567]}, "dispersion_cm-1": {"(ζ, 0, 0)": {"ζ = 0": [0, 0, 0, 48, 52, 62, 64, 65, 72, 83, 84, 84, 86, 87, 87, 92, 98, 115, 155, 157, 178, 185, 189, 200, 202, 206, 238, 241, 266, 270, 439, 449, 472, 494, 571, 581, 593, 637, 656, 672, 718, 736, 1601, 1612, 1615, 1622, 3501, 3504, 3520, 3520, 3539, 3539, 3558, 3591], "ζ = 1/2*": [25, 35, 50, 52, 58, 62, 67, 68, 73, 77, 79, 85, 89, 89, 91, 95, 100, 116, 156, 158, 175, 187, 188, 195, 200, 201, 237, 242, 264, 270, 433, 440, 466, 478, 572, 580, 596, 640, 657, 667, 715, 740, 1603, 1611, 1622, 1629, 3501, 3503, 3522, 3524, 3539, 3539, 3557, 3585], "ζ = 1": [38, 46, 48, 58, 62, 64, 68, 73, 75, 77, 86, 88, 89, 90, 97, 98, 104, 119, 156, 158, 174, 187, 188, 191, 193, 200, 237, 242, 263, 270, 431, 442, 445, 457, 573, 580, 599, 642, 656, 662, 715, 743, 1606, 1613, 1628, 1636, 3501, 3504, 3521, 3531, 3539, 3540, 3558, 3578]}, "(0, ζ, 0)": {"ζ = 0": [0, 0, 0, 48, 52, 62, 64, 65, 72, 73, 84, 84, 86, 87, 89, 89, 98, 130, 155, 157, 178, 186, 189, 200, 201, 206, 237, 241, 266, 270, 439, 449, 472, 476, 571, 580, 593, 637, 656, 670, 720, 736, 1601, 1612, 1622, 1632, 3501, 3504, 3520, 3538, 3539, 3542, 3558, 3560], "ζ = 1/2*": [39, 40, 51, 53, 60, 61, 66, 69, 72, 73, 81, 82, 87, 88, 91, 94, 99, 119, 156, 157, 176, 187, 190, 194, 197, 201, 236, 243, 267, 270, 432, 446, 449, 484, 571, 581, 596, 640, 655, 666, 716, 739, 1607, 1610, 1624, 1633, 3502, 3503, 3517, 3537, 3540, 3541, 3557, 3568], "ζ = 1": [38, 46, 48, 58, 62, 64, 68, 73, 75, 77, 86, 88, 89, 90, 97, 98, 104, 119, 156, 158, 174, 187, 188, 191, 193, 200, 237, 242, 263, 270, 431, 442, 445, 457, 573, 580, 599, 642, 656, 662, 715, 743, 1606, 1613, 1628, 1636, 3501, 3504, 3521, 3531, 3539, 3540, 3558, 3578]}, "(0, 0, ζ)": {"ζ = 0": [0, 0, 0, 48, 52, 64, 65, 71, 72, 84, 84, 85, 86, 87, 87, 92, 98, 99, 157, 171, 178, 185, 189, 200, 201, 202, 238, 241, 266, 270, 439, 449, 472, 480, 571, 593, 637, 637, 656, 670, 718, 736, 1607, 1612, 1615, 1622, 3504, 3510, 3520, 3520, 3539, 3539, 3558, 3566], "ζ = 1/4*": [20, 21, 37, 46, 53, 60, 64, 69, 70, 79, 80, 82, 86, 89, 91, 92, 101, 103, 157, 167, 180, 184, 191, 200, 201, 201, 238, 241, 266, 269, 440, 446, 475, 479, 577, 594, 634, 636, 656, 666, 721, 734, 1607, 1610, 1617, 1621, 3505, 3509, 3520, 3520, 3539, 3539, 3558, 3565], "ζ = 1/2": [37, 37, 41, 41, 61, 61, 62, 62, 72, 72, 78, 78, 87, 87, 93, 93, 106, 106, 160, 160, 182, 182, 196, 196, 201, 201, 239, 239, 267, 267, 442, 442, 478, 478, 589, 589, 633, 633, 659, 659, 729, 729, 1608, 1608, 1619, 1619, 3507, 3507, 3519, 3519, 3539, 3539, 3562, 3562]}}, "density_of_states": {"bin_width_cm-1": 200, "percent_of_modes": [47, 8, 12, 10, 0, 0, 0, 0, 7, 0, 0, 0, 0, 0, 0, 0, 0, 15]}, "mean_frequency_cm-1": 843, "mean_frequency_by_element_cm-1": {"Ba": 79, "O": 377, "H": 1648, "Br": 82}, "debye_temperature_of_the_mean_frequency_K": 1617, "widest_gap_cm-1": 1865, "branch_groups": [{"branches": 18, "range_cm-1": [0, 130], "kinetic_energy_percent": {"Br": 64, "Ba": 31}}, {"branches": 8, "range_cm-1": [155, 206], "kinetic_energy_percent": {"O": 80, "H": 11}}, {"branches": 2, "range_cm-1": [235, 243], "kinetic_energy_percent": {"O": 83, "H": 11}}, {"branches": 2, "range_cm-1": [263, 272], "kinetic_energy_percent": {"O": 82, "H": 11}}, {"branches": 4, "range_cm-1": [428, 494], "kinetic_energy_percent": {"H": 91}}, {"branches": 6, "range_cm-1": [571, 673], "kinetic_energy_percent": {"H": 97}}, {"branches": 2, "range_cm-1": [714, 743], "kinetic_energy_percent": {"H": 92}}, {"branches": 4, "range_cm-1": [1601, 1636], "kinetic_energy_percent": {"H": 93}}, {"branches": 6, "range_cm-1": [3501, 3542], "kinetic_energy_percent": {"H": 95}}, {"branches": 2, "range_cm-1": [3557, 3591], "kinetic_energy_percent": {"H": 93}}], "zero_point_energy_meV_per_atom": 156.8, "vibrational_free_energy_meV_per_atom": {"50 K": 156, "100 K": 152, "200 K": 137, "298 K": 115, "600 K": 17, "1000 K": -160}, "vibrational_entropy_J_per_K_mol_atoms": {"50 K": 4.1, "100 K": 9.9, "200 K": 18.6, "298 K": 24.7, "600 K": 37.1, "1000 K": 47.3}, "isochoric_heat_capacity_J_per_K_mol_atoms": {"50 K": 6.4, "100 K": 10.5, "200 K": 14.3, "298 K": 16.4, "600 K": 19.1, "1000 K": 20.8}, "isochoric_specific_heat_at_298_K_J_per_g_K": 0.442, "mean_on_site_force_constant_N_per_m": {"Ba": 69, "O": 555, "H": 267, "Br": 38}, "rms_displacement_along_one_axis_at_298_K_Å": {"Ba": 0.129, "O": 0.143, "H": 0.204, "Br": 0.144}, "rms_displacement_along_one_axis_at_0_K_Å": {"Ba": 0.044, "O": 0.075, "H": 0.152, "Br": 0.054}, "rms_displacement_by_axis_at_298_K_Å": {"Ba": {"a": 0.14, "b": 0.126, "c": 0.116}, "O": {"a": 0.143, "b": 0.145, "c": 0.143}, "H": {"a": 0.195, "b": 0.202, "c": 0.216}, "Br": {"a": 0.135, "b": 0.139, "c": 0.162}}}, "measured": ["Measured: standard entropy 230 J/(mol K) for BaBr2(H2O)2, or 25.6 J/(K·mol of atoms) (monoclinic).", "Measured: standard entropy 226 J/(mol K) for BaBr2(H2O)2, or 25.1 J/(K·mol of atoms) (298 K).", "Measured: standard entropy 226 J/(mol K) for BaH4(BrO)2 (295 K, table of standard values taken from Lange's Handbook)."], "structure": {"cell": {"a": 10.496, "b": 7.165, "c": 8.381, "beta": 113.53}, "sites": [["Ba", "4e", 0, 0.1023, 0.25], ["O", "8f", 0.0073, 0.2387, 0.9408], ["H", "8f", 0.073, 0.3136, 0.6306], ["H", "8f", 0.0869, 0.3154, 0.95], ["Br", "8f", 0.2172, 0.4758, 0.3519]], "relaxed_in": "r²SCAN", "starting_structure": "a calculated one from the Materials Project"}, "ground_state": {"method": "r²SCAN", "program": "dft", "energy_above_hull_meV_per_atom": 0, "magnetic_order": "none"}, "notes_on_the_results": {"notes": ["The zone's boundary is listed only where a wave doubles the cell. The softest mode there has 56% of its kinetic energy on Ba and 38% on Br. Ba moves furthest."]}, "run_times": {"this_property": ["r²SCAN single point (18 atoms, 4×4×4 k-mesh): 21 s on 4 vCPUs (AMD EPYC).", "r²SCAN single point, 124 runs: from 5 s (18 atoms, 4×4×4 k-mesh) to 22 s (36 atoms, 32 k-points) on 16 vCPUs, summing to 27 min.", "r²SCAN DFPT permittivity and Born charges with their ground state (18 atoms, 45 k-points, further k-points of its own for the field's response): 15 s on 16 vCPUs (AMD EPYC).", "phonopy, phonon spectrum and thermal properties from given force constants (18 atoms): 5 s on 4 vCPUs (AMD EPYC).", "phonopy, phonon density of states from given force constants (18 atoms): 2 s on 4 vCPUs (AMD EPYC).", "phonopy, phonon dispersion from given force constants (18 atoms): 1 s on 4 vCPUs (AMD EPYC).", "Together these used 7.4 vCPU-hours."]}}